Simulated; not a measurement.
{"material": "Ti₃Rh₅ on 3C-SiC(001)", "family": "contacts to silicon carbide", "design": {"semiconductor": "3C-SiC", "face": "(001)", "contact": "Ti3Rh5"}, "name": "Ti₃Rh₅ on 3C-SiC(001)", "semiconductor": "3C-SiC", "semiconductor_face": "(001)", "contact": "Ti3Rh5", "contact_structure": "relaxed from COD 1523696", "contact_space_group": "Pbam", "spin": "none, so any magnetic order is left out", "terminating_element": null, "segregated_element": null, "method": "Periodic cells of alternating semiconductor and contact, each with two interfaces and its own orientation of the contact, which takes the strain. The learned potential PET-MAD chose each cell's endings and arrangement. Our DFT code then relaxed all but the semiconductor's middle in r²SCAN (PAW, 480 eV). A barrier joins r²SCAN's Fermi level to the bulk's HSE06 band edges through the electrostatic potential in that middle, with spin–orbit coupling in the valence edge. It and the interface energy are means of the cell's two interfaces. The interface energy is against the bulk semiconductor and the strained contact, whose strain energy is the learned potential's, at the chemical potentials given, which are in the middle of any range that is left free, and against the pure element for any added atoms. That with no reservoir has each cell at the potentials that favour it least, of those that the two crystals allow. A relaxation has settled once its forces are under 0.12 eV/Å and the next step promises under 0.03 eV, or once they are under 0.35 eV/Å and two steps have gained under 0.03 eV.", "check_against_measurements": {"summary": "This method failed its comparison with measurements on such contacts. Against 8 published barriers of cleanly laid or reacted contacts on bare 6H-SiC, it was 0.39 eV off (root mean square), and 0.18 eV too high on average. Seven more, on oxygen-covered 3C-SiC, were 0.71 eV too low. Over all 15, the difference between two contacts was 0.51 eV off, which is worse than the 0.41 eV of predicting none, and had the right sign in only 12 of 23 pairs that differ by 0.2 eV or more. Most compounds, and interface energies, are unchecked. The calculated gaps are 0.11 to 0.14 eV under the measured ones in Hara's thesis (Kyoto University). So these values are this method's, and aren't known to be a real contact's.", "properties": {}}, "notes": ["with one cell, the barrier is that of the arrangement found, and another search could give a different one", "every interface is clean and at 0 K; the search lets the outer 3 to 4 Å of each crystal mix, which for a reactive metal can take up most or all of the contact, as that may be only 11 Å thick", "the search is short and can miss the lowest arrangement, and the barriers have no image lowering or band bending", "the k-mesh is shifted to leave out the zone's centre, so states at a band's very edge aren't sampled; a negative barrier means that the Fermi level lies in the band, and its size is rough", "VASP supplied the band edges' small steps from the k-mesh to the true extrema, and the spin–orbit shift"], "electron_barrier_eV": 0.82, "hole_barrier_eV": 1.4, "hse06_band_gap_eV": 2.22, "interface_energy_J_per_m2": 1.51, "interface_energy_with_no_reservoir_J_per_m2": 2.18, "values_are": "means over the cells", "cells_without_a_result": 0, "barrier_standard_error_eV": 0.27, "barrier_standard_error_is": "from the 0.27 eV by which such a contact's cells usually scatter", "chemical_potentials_against_the_elements_eV": {"Si": -0.36, "C": -0.36, "Ti": -1.12, "Rh": -0.67}, "cells": [{"contact_face": "(010)", "contact_strains_percent": [3.9, -3.4], "area_angstrom2": 66.3, "formula": "C70Rh53Si80Ti30", "electron_barrier_eV": 0.82, "hole_barrier_eV": 1.4, "interface_energy_J_per_m2": 1.51, "k_mesh": [4, 4, 1], "largest_force_eV_per_angstrom": 0.08, "relaxation_settled": true, "thickest_mixed_layer_angstrom": 1.0, "contact_atoms": 83, "contact_atoms_over_3.6_angstrom_from_the_semiconductors": 57, "structure_from_the_learned_potential": {"lattice_angstrom": [[3.079, 6.157, 0.0], [-9.236, 3.079, 0.0], [-2.195, -1.228, 42.64]], "species": ["Rh", "Rh", "Ti", "Rh", "Ti", "Ti", "Rh", "Rh", "Ti", "Ti", "Ti", "Si", "Rh", "Rh", "Rh", "Rh", "Rh", "Rh", "Si", "Si", "Si", "Si", "Si", "Si", "Si", "C", "C", "C", "C", "C", "C", "C", "Si", "Si", "Si", "Si", "Si", "Si", "Si", "C", "C", "C", "C", "C", "C", "C", "Si", "Si", "Si", "Si", "Si", "Si", "Si", "C", "C", "C", "C", "C", "C", "C", "Si", "Si", "Si", "Si", "Si", "Si", "Si", "C", "C", "C", "C", "C", "C", "C", "Si", "Si", "Si", "Si", "Si", "Si", "Si", "C", "C", "C", "C", "C", "C", "C", "Si", "Si", "Si", "Si", "Si", "Si", "Si", "C", "C", "C", "C", "C", "C", "C", "Si", "Si", "Si", "Si", "Si", "Si", "Si", "C", "C", "C", "C", "C", "C", "C", "Si", "Si", "Si", "Si", "Si", "Si", "Si", "C", "C", "C", "C", "C", "C", "C", "Si", "Si", "Si", "Si", "Si", "Si", "Si", "C", "C", "C", "C", "C", "C", "C", "Si", "Si", "Si", "Si", "Si", "Si", "Si", "C", "C", "C", "C", "C", "C", "C", "Si", "Si", "Si", "Si", "Si", "Si", "Si", "Si", "Rh", "Rh", "Rh", "Rh", "Ti", "Ti", "Si", "Rh", "Rh", "Ti", "Rh", "Rh", "Rh", "Ti", "Ti", "Ti", "Rh", "Rh", "Rh", "Ti", "Ti", "Ti", "Rh", "Rh", "Rh", "Rh", "Rh", "Rh", "Ti", "Ti", "Ti", "Rh", "Rh", "Rh", "Rh", "Rh", "Rh", "Ti", "Ti", "Ti", "Rh", "Rh", "Rh", "Rh", "Rh", "Rh", "Ti", "Ti", "Ti", "Rh", "Rh", "Rh", "Ti", "Ti", "Ti", "Rh", "Rh", "Rh", "Rh", "Rh", "Rh", "Ti", "Ti", "Ti", "Rh", "Rh", "Rh"], "cartesian_positions_angstrom": [[-3.428, 3.463, -14.842], [-4.528, 8.455, -14.745], [0.119, 7.045, -14.812], [0.645, 4.358, -14.711], [-8.05, 4.901, -14.603], [-4.08, 5.874, -14.432], [-1.68, 5.814, -13.673], [2.227, 6.44, -13.574], [-5.178, 2.645, -13.281], [-1.377, 3.22, -13.252], [-6.589, 7.175, -12.889], [-7.78, 3.149, -12.566], [-3.103, 1.523, -12.252], [-6.022, 4.823, -12.183], [-3.633, 7.24, -12.156], [-3.315, 4.411, -12.161], [0.268, 4.948, -12.09], [0.459, 2.164, -12.061], [-1.65, 7.667, -10.496], [-1.478, 1.588, -10.496], [-1.528, 4.617, -10.483], [1.726, 4.61, -10.304], [-4.918, 7.665, -10.281], [-4.624, 4.62, -10.286], [-7.524, 4.652, -10.249], [-1.558, 6.155, -9.331], [-1.528, 3.091, -9.316], [1.58, 6.218, -9.3], [-4.655, 3.03, -9.285], [-7.701, 3.081, -9.235], [-4.644, 6.143, -9.181], [-7.66, 6.172, -9.168], [0.001, 6.179, -8.243], [-3.077, 3.063, -8.224], [-3.065, 6.153, -8.185], [-0.012, 3.096, -8.182], [-0.006, 0.042, -8.157], [-6.157, 3.049, -8.16], [-6.151, 6.154, -8.084], [-3.078, 1.539, -7.111], [-0.004, 4.645, -7.111], [-3.076, 4.604, -7.107], [-3.074, 7.68, -7.072], [-0.006, 1.566, -7.068], [-6.157, 7.727, -7.057], [-6.158, 4.591, -7.052], [-1.538, 4.621, -6.008], [-4.608, 1.534, -5.998], [-1.548, 1.548, -5.996], [1.527, 4.635, -5.994], [-4.607, 4.604, -5.99], [-4.613, 7.698, -5.98], [-7.702, 4.62, -5.978], [-1.541, 3.086, -4.904], [-1.539, 6.155, -4.904], [-7.699, 6.168, -4.9], [1.534, 6.167, -4.899], [-4.613, 3.07, -4.899], [-4.616, 6.152, -4.9], [-7.697, 3.079, -4.892], [0.0, 0.0, -3.81], [0.0, 3.079, -3.81], [-6.157, 3.079, -3.81], [-6.157, 6.157, -3.81], [0.0, 6.157, -3.81], [-3.079, 3.079, -3.81], [-3.079, 6.157, -3.81], [0.0, 1.539, -2.721], [0.0, 4.618, -2.721], [-6.157, 4.618, -2.721], [-6.157, 7.696, -2.721], [-3.079, 1.539, -2.721], [-3.079, 4.618, -2.721], [-3.079, 7.696, -2.721], [-4.618, 7.696, -1.633], [-7.696, 4.618, -1.633], [-4.618, 1.539, -1.633], [-4.618, 4.618, -1.633], [1.539, 4.618, -1.633], [-1.539, 1.539, -1.633], [-1.539, 4.618, -1.633], [-7.696, 3.079, -0.544], [-7.696, 6.157, -0.544], [-4.618, 3.079, -0.544], [-4.618, 6.157, -0.544], [1.539, 6.157, -0.544], [-1.539, 3.079, -0.544], [-1.539, 6.157, -0.544], [-3.079, 6.157, 0.544], [-6.157, 3.079, 0.544], [0.0, 6.157, 0.544], [-3.079, 3.079, 0.544], [-6.157, 6.157, 0.544], [0.0, 0.0, 0.544], [0.0, 3.079, 0.544], [-3.079, 7.696, 1.633], [-6.157, 4.618, 1.633], [-3.079, 1.539, 1.633], [-3.079, 4.618, 1.633], [-6.157, 7.696, 1.633], [0.0, 1.539, 1.633], [0.0, 4.618, 1.633], [-1.539, 4.618, 2.721], [-4.618, 1.539, 2.721], [1.539, 4.618, 2.721], [-1.539, 1.539, 2.721], [-4.618, 4.618, 2.721], [-4.618, 7.696, 2.721], [-7.696, 4.618, 2.721], [-1.539, 6.157, 3.81], [-4.618, 3.079, 3.81], [1.539, 6.157, 3.81], [-1.539, 3.079, 3.81], [-4.618, 6.157, 3.81], [-7.696, 3.079, 3.81], [1.539, 3.079, 3.81], [0.002, 3.077, 4.9], [0.0, 6.156, 4.899], [-6.158, 6.152, 4.902], [0.001, -0.003, 4.899], [-3.078, 3.078, 4.899], [-3.079, 6.157, 4.902], [-6.158, 3.077, 4.902], [-3.081, 4.617, 5.988], [0.003, 4.617, 5.987], [0.001, 1.536, 5.987], [-6.155, 7.693, 5.987], [-3.077, 1.537, 5.988], [-6.162, 4.611, 5.995], [-3.077, 7.698, 5.995], [-1.538, 4.621, 7.073], [-1.536, 1.532, 7.078], [1.545, 4.612, 7.078], [-4.62, 4.612, 7.081], [-4.611, 1.544, 7.086], [-4.621, 7.698, 7.085], [-7.704, 4.604, 7.089], [-1.548, 3.078, 8.15], [-4.616, 6.153, 8.161], [1.535, 3.072, 8.166], [-1.527, 6.158, 8.166], [1.56, 6.147, 8.171], [-4.618, 3.082, 8.185], [-7.715, 3.068, 8.2], [-0.024, 3.074, 9.239], [-6.152, 6.136, 9.251], [0.03, 6.152, 9.25], [-3.072, 6.165, 9.249], [-3.065, 3.101, 9.271], [-6.165, 3.067, 9.279], [3.062, 6.134, 9.323], [-3.065, 1.538, 10.313], [0.013, 4.606, 10.321], [-6.151, 4.607, 10.34], [-3.033, 4.656, 10.355], [-3.107, 7.685, 10.352], [-0.028, 1.561, 10.36], [-6.162, 7.636, 10.405], [-1.543, 7.652, 11.397], [1.483, 4.142, 11.411], [-4.592, 4.687, 11.417], [-7.697, 4.707, 11.455], [-1.577, 1.679, 11.477], [-1.437, 4.903, 11.493], [-4.616, 7.568, 11.53], [2.127, 6.062, 12.946], [-2.275, 3.364, 13.038], [-4.867, 3.118, 13.15], [-7.823, 3.023, 13.337], [0.358, 4.502, 13.584], [-0.587, 6.994, 13.792], [-4.182, 5.931, 13.805], [-7.915, 5.363, 14.049], [-6.211, 6.938, 14.573], [-2.682, 7.727, 14.988], [-1.256, 2.501, 14.941], [-6.112, 4.282, 15.174], [2.119, 6.225, 15.242], [-1.903, 5.13, 15.18], [-3.877, 3.488, 15.897], [-4.78, 8.643, 16.158], [0.418, 4.604, 16.201], [-0.234, 7.252, 16.401], [0.785, 2.067, 16.488], [-4.372, 6.11, 16.464], [-6.193, 4.716, 17.645], [-2.123, 5.788, 17.572], [-1.065, 0.694, 17.697], [-5.693, 2.159, 17.654], [-1.611, 3.257, 17.506], [-6.7, 7.328, 17.576], [-3.951, 4.384, 18.683], [0.122, 5.44, 18.691], [-8.061, 3.357, 18.73], [-4.538, 7.042, 19.077], [-3.501, 1.954, 19.062], [0.596, 2.981, 19.077], [-6.334, 5.437, 20.006], [-2.216, 6.471, 19.982], [-1.192, 1.346, 20.027], [-5.805, 2.879, 20.396], [-1.704, 3.902, 20.391], [2.383, 4.923, 20.38], [-4.015, 4.503, 21.296], [0.09, 5.526, 21.314], [-8.124, 3.474, 21.32], [-4.471, 6.953, 21.663], [-3.437, 1.824, 21.667], [0.654, 2.842, 21.678], [-6.2, 4.748, 22.792], [-2.089, 5.788, 22.762], [-1.068, 0.648, 22.799], [-5.681, 2.197, 22.773], [-1.578, 3.222, 22.793], [-6.714, 7.313, 22.772], [-3.818, 3.584, 23.888], [0.292, 4.606, 23.899], [-4.845, 8.714, 23.884], [-4.274, 6.035, 24.252], [-0.166, 7.06, 24.251], [0.86, 1.921, 24.299], [-6.595, 6.613, 25.148], [-2.466, 7.657, 25.14], [-1.43, 2.5, 25.18], [-6.072, 4.081, 25.635], [-1.95, 5.096, 25.511], [2.142, 6.087, 25.618], [-3.726, 3.537, 26.489], [0.328, 4.44, 26.536], [-4.794, 8.604, 26.439], [-4.402, 6.17, 26.815], [-0.136, 7.171, 26.865], [0.828, 1.948, 26.981]]}, "structure_relaxed_in_r2scan": {"lattice_angstrom": [[3.079, 6.157, 0.0], [-9.236, 3.079, 0.0], [-2.224, -1.232, 42.624]], "species": ["Rh", "Rh", "Ti", "Rh", "Ti", "Ti", "Rh", "Rh", "Ti", "Ti", "Ti", "Si", "Rh", "Rh", "Rh", "Rh", "Rh", "Rh", "Si", "Si", "Si", "Si", "Si", "Si", "Si", "C", "C", "C", "C", "C", "C", "C", "Si", "Si", "Si", "Si", "Si", "Si", "Si", "C", "C", "C", "C", "C", "C", "C", "Si", "Si", "Si", "Si", "Si", "Si", "Si", "C", "C", "C", "C", "C", "C", "C", "Si", "Si", "Si", "Si", "Si", "Si", "Si", "C", "C", "C", "C", "C", "C", "C", "Si", "Si", "Si", "Si", "Si", "Si", "Si", "C", "C", "C", "C", "C", "C", "C", "Si", "Si", "Si", "Si", "Si", "Si", "Si", "C", "C", "C", "C", "C", "C", "C", "Si", "Si", "Si", "Si", "Si", "Si", "Si", "C", "C", "C", "C", "C", "C", "C", "Si", "Si", "Si", "Si", "Si", "Si", "Si", "C", "C", "C", "C", "C", "C", "C", "Si", "Si", "Si", "Si", "Si", "Si", "Si", "C", "C", "C", "C", "C", "C", "C", "Si", "Si", "Si", "Si", "Si", "Si", "Si", "C", "C", "C", "C", "C", "C", "C", "Si", "Si", "Si", "Si", "Si", "Si", "Si", "Si", "Rh", "Rh", "Rh", "Rh", "Ti", "Ti", "Si", "Rh", "Rh", "Ti", "Rh", "Rh", "Rh", "Ti", "Ti", "Ti", "Rh", "Rh", "Rh", "Ti", "Ti", "Ti", "Rh", "Rh", "Rh", "Rh", "Rh", "Rh", "Ti", "Ti", "Ti", "Rh", "Rh", "Rh", "Rh", "Rh", "Rh", "Ti", "Ti", "Ti", "Rh", "Rh", "Rh", "Rh", "Rh", "Rh", "Ti", "Ti", "Ti", "Rh", "Rh", "Rh", "Ti", "Ti", "Ti", "Rh", "Rh", "Rh", "Rh", "Rh", "Rh", "Ti", "Ti", "Ti", "Rh", "Rh", "Rh"], "cartesian_positions_angstrom": [[-3.394, 3.475, -14.846], [-4.556, 8.424, -14.72], [0.124, 7.07, -14.812], [0.678, 4.338, -14.683], [-8.037, 4.892, -14.569], [-4.057, 5.869, -14.363], [-1.654, 5.832, -13.668], [2.23, 6.463, -13.551], [-5.134, 2.714, -13.256], [-1.396, 3.154, -13.168], [-6.58, 7.159, -12.846], [-7.774, 3.13, -12.545], [-3.131, 1.484, -12.216], [-6.017, 4.847, -12.199], [-3.584, 7.272, -12.15], [-3.317, 4.398, -12.166], [0.23, 4.895, -12.074], [0.515, 2.157, -12.026], [-1.664, 7.673, -10.472], [-1.487, 1.601, -10.504], [-1.534, 4.616, -10.463], [1.722, 4.59, -10.315], [-4.882, 7.651, -10.278], [-4.623, 4.627, -10.285], [-7.486, 4.634, -10.221], [-1.562, 6.156, -9.32], [-1.526, 3.09, -9.304], [1.577, 6.21, -9.32], [-4.657, 3.036, -9.276], [-7.7, 3.068, -9.229], [-4.647, 6.14, -9.171], [-7.661, 6.159, -9.161], [0.001, 6.175, -8.241], [-3.077, 3.058, -8.214], [-3.068, 6.152, -8.171], [-0.012, 3.088, -8.172], [-0.011, 0.04, -8.16], [-6.152, 3.045, -8.145], [-6.15, 6.147, -8.072], [-3.078, 1.533, -7.106], [0.0, 4.641, -7.108], [-3.078, 4.6, -7.099], [-3.074, 7.678, -7.062], [-0.008, 1.557, -7.064], [-6.158, 7.724, -7.059], [-6.16, 4.587, -7.043], [-1.538, 4.62, -6.007], [-4.607, 1.532, -5.994], [-1.549, 1.544, -5.994], [1.528, 4.632, -5.992], [-4.607, 4.602, -5.985], [-4.615, 7.699, -5.978], [-7.704, 4.617, -5.974], [-1.54, 3.083, -4.905], [-1.538, 6.153, -4.903], [-7.699, 6.165, -4.9], [1.534, 6.164, -4.898], [-4.612, 3.069, -4.896], [-4.618, 6.152, -4.9], [-7.698, 3.078, -4.889], [0.0, 0.0, -3.81], [0.0, 3.079, -3.81], [-6.157, 3.079, -3.81], [-6.157, 6.157, -3.81], [0.0, 6.157, -3.81], [-3.079, 3.079, -3.81], [-3.079, 6.157, -3.81], [0.0, 1.539, -2.721], [0.0, 4.618, -2.721], [-6.157, 4.618, -2.721], [-6.157, 7.696, -2.721], [-3.079, 1.539, -2.721], [-3.079, 4.618, -2.721], [-3.079, 7.696, -2.721], [-4.618, 7.696, -1.633], [-7.696, 4.618, -1.633], [-4.618, 1.539, -1.633], [-4.618, 4.618, -1.633], [1.539, 4.618, -1.633], [-1.539, 1.539, -1.633], [-1.539, 4.618, -1.633], [-7.696, 3.079, -0.544], [-7.696, 6.157, -0.544], [-4.618, 3.079, -0.544], [-4.618, 6.157, -0.544], [1.539, 6.157, -0.544], [-1.539, 3.079, -0.544], [-1.539, 6.157, -0.544], [-3.079, 6.157, 0.544], [-6.157, 3.079, 0.544], [0.0, 6.157, 0.544], [-3.079, 3.079, 0.544], [-6.157, 6.157, 0.544], [0.0, 0.0, 0.544], [0.0, 3.079, 0.544], [-3.079, 7.696, 1.633], [-6.157, 4.618, 1.633], [-3.079, 1.539, 1.633], [-3.079, 4.618, 1.633], [-6.157, 7.696, 1.633], [0.0, 1.539, 1.633], [0.0, 4.618, 1.633], [-1.539, 4.618, 2.721], [-4.618, 1.539, 2.721], [1.539, 4.618, 2.721], [-1.539, 1.539, 2.721], [-4.618, 4.618, 2.721], [-4.618, 7.696, 2.721], [-7.696, 4.618, 2.721], [-1.539, 6.157, 3.81], [-4.618, 3.079, 3.81], [1.539, 6.157, 3.81], [-1.539, 3.079, 3.81], [-4.618, 6.157, 3.81], [-7.696, 3.079, 3.81], [1.539, 3.079, 3.81], [0.002, 3.078, 4.899], [0.001, 6.159, 4.898], [-6.156, 6.154, 4.902], [0.001, -0.002, 4.899], [-3.077, 3.08, 4.898], [-3.079, 6.161, 4.901], [-6.157, 3.078, 4.901], [-3.077, 4.619, 5.985], [0.006, 4.62, 5.986], [0.004, 1.537, 5.987], [-6.15, 7.695, 5.989], [-3.074, 1.54, 5.987], [-6.159, 4.613, 5.994], [-3.074, 7.702, 5.996], [-1.536, 4.624, 7.069], [-1.533, 1.538, 7.073], [1.548, 4.614, 7.075], [-4.614, 4.615, 7.077], [-4.608, 1.548, 7.084], [-4.615, 7.702, 7.087], [-7.7, 4.608, 7.088], [-1.547, 3.084, 8.147], [-4.606, 6.153, 8.16], [1.537, 3.074, 8.163], [-1.524, 6.162, 8.161], [1.564, 6.153, 8.161], [-4.613, 3.089, 8.182], [-7.702, 3.074, 8.202], [-0.025, 3.08, 9.231], [-6.146, 6.134, 9.238], [0.035, 6.164, 9.232], [-3.062, 6.171, 9.248], [-3.062, 3.109, 9.266], [-6.151, 3.075, 9.284], [3.066, 6.141, 9.308], [-3.07, 1.548, 10.303], [0.014, 4.623, 10.301], [-6.135, 4.614, 10.352], [-3.03, 4.663, 10.368], [-3.09, 7.69, 10.358], [-0.026, 1.564, 10.358], [-6.149, 7.633, 10.376], [-1.526, 7.666, 11.414], [1.49, 4.189, 11.376], [-4.579, 4.724, 11.446], [-7.696, 4.706, 11.439], [-1.579, 1.66, 11.459], [-1.416, 4.906, 11.488], [-4.614, 7.579, 11.5], [2.106, 6.007, 12.902], [-2.266, 3.332, 12.982], [-4.855, 3.167, 13.183], [-7.881, 2.976, 13.323], [0.361, 4.453, 13.608], [-0.639, 6.961, 13.783], [-4.328, 6.048, 13.806], [-7.911, 5.304, 13.97], [-6.311, 6.918, 14.697], [-2.715, 7.693, 14.951], [-1.259, 2.539, 14.892], [-6.178, 4.243, 15.209], [2.055, 6.282, 15.186], [-1.914, 5.099, 15.172], [-3.87, 3.5, 15.854], [-4.819, 8.632, 16.139], [0.41, 4.616, 16.213], [-0.224, 7.316, 16.395], [0.766, 2.09, 16.484], [-4.416, 6.112, 16.488], [-6.208, 4.701, 17.66], [-2.13, 5.804, 17.528], [-1.074, 0.684, 17.678], [-5.698, 2.171, 17.626], [-1.616, 3.259, 17.525], [-6.723, 7.309, 17.633], [-3.942, 4.354, 18.683], [0.123, 5.403, 18.694], [-8.078, 3.31, 18.733], [-4.521, 7.015, 19.097], [-3.52, 1.92, 19.066], [0.584, 2.945, 19.094], [-6.342, 5.396, 20.015], [-2.225, 6.411, 19.97], [-1.205, 1.295, 20.005], [-5.812, 2.831, 20.373], [-1.712, 3.848, 20.384], [2.375, 4.886, 20.396], [-4.015, 4.472, 21.281], [0.086, 5.495, 21.301], [-8.123, 3.45, 21.312], [-4.474, 6.918, 21.661], [-3.451, 1.786, 21.65], [0.648, 2.809, 21.676], [-6.208, 4.75, 22.801], [-2.101, 5.789, 22.758], [-1.085, 0.65, 22.81], [-5.691, 2.194, 22.769], [-1.592, 3.221, 22.794], [-6.718, 7.317, 22.784], [-3.832, 3.612, 23.896], [0.277, 4.641, 23.904], [-4.854, 8.762, 23.899], [-4.288, 6.047, 24.272], [-0.189, 7.084, 24.267], [0.843, 1.949, 24.329], [-6.603, 6.662, 25.16], [-2.486, 7.709, 25.141], [-1.446, 2.546, 25.198], [-6.078, 4.132, 25.657], [-1.961, 5.152, 25.516], [2.123, 6.126, 25.639], [-3.745, 3.562, 26.502], [0.292, 4.452, 26.524], [-4.81, 8.637, 26.456], [-4.435, 6.212, 26.815], [-0.136, 7.211, 26.86], [0.795, 1.947, 26.98]]}}], "notes_on_the_results": {"notes": ["the search could add or remove atoms at the chemical potentials given, as if from a reservoir, and the interface energy includes what that gained; had the two crystals been their only source, with pure elements left over, the same cells would give 2.18 J/m², or less if those elements reacted in turn"]}, "run_times": ["structure search with the learned potential PET-MAD (233 atoms): 1,295 s on 16 vCPUs (AMD EPYC).", "r²SCAN relaxation in our DFT code (233 atoms): 315 s on 16 vCPUs (Intel Xeon).", "r²SCAN single point in our DFT code (233 atoms): 1,833 s on 16 vCPUs (AMD EPYC)."]}